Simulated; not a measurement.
{"formula": "Cs2USCl5", "space_group": "I4mm", "property": "effective masses", "method": {"name": "r²SCAN+U without spin–orbit coupling or phonons, as the bare bands' conductivity masses, averaged over each edge's carriers at 300 K", "program": "The DFT code and BoltzTraP2 26.3.1"}, "notes": ["A carrier's mass is the harmonic mean over directions.", "The distance to the next band is the least at one k-point, among the states within 0.1 eV of the edge.", "Spin–orbit coupling splits a degenerate valence top, and can make the holes' density-of-states mass lighter.", "The moments are held in their order, which a real crystal may have lost at 300 K. Another order, even of nearly the same energy, can halve or double a heavy mass.", "Values are capped at 50 mₑ. A heavier mass is only rough, and the interpolation's noise can make it far too light.", "These masses can depend strongly on the U, and with the same U two codes differed by a quarter in one of our tests. Real carriers in such a crystal may hop as small polarons, which are left out.", "In reality an actinide's 5f bands are much changed by spin–orbit coupling and by correlation, which are left out, so the figures for any edge that is made of them are only a rough guide.", "The remaining notes are on the crystal's structure and ground state.", "The ground state's moments on uranium are the spins alone, without the orbital moments that spin–orbit coupling brings. The real moments on uranium, and their order, may be quite different, or they may vanish.", "In our tests on UO₂, CeO₂ and CeF₃, the gap in r²SCAN+U was about 1 to 3 eV too narrow (against the measured gaps in Chen and Kaltsoyannis, J. Phys. Chem. C 126, 11426, 2022; Lukens et al., Chemical Science, 2023; and Itoh et al., Journal of Luminescence, 2009).", "With spin–orbit coupling a gap in r²SCAN+U is usually too narrow, so it needn't be nearer the real one than the gap without.", "r²SCAN+U can choose the wrong magnetic order, or give one to a crystal that really has none."], "caution": "Some of these results are doubtful; see the notes after them.", "values": {"electron_mass_mₑ": 9.4, "electron_masses_by_direction_mₑ": {"in the ab plane": 6.3, "along c": "over 50"}, "electron_density_of_states_mass_mₑ": 14, "effective_density_of_conduction_states_at_300_K_per_cm3": 1.3e+21, "distance_to_the_next_conduction_band_of_its_spin_eV": 0.0, "hole_mass_mₑ": 5.4, "hole_masses_by_direction_mₑ": {"in the ab plane": 5.4, "along c": 5.3}, "hole_density_of_states_mass_mₑ": 6.6, "effective_density_of_valence_states_at_300_K_per_cm3": 4.2e+20, "distance_to_the_next_valence_band_of_its_spin_eV": 0.0}, "structure": {"cell": {"a": 7.521, "c": 10.758}, "sites": [["Cs", "4b", 0, 0.5, 0], ["U", "2a", 0, 0, 0.2414], ["S", "2a", 0, 0, 0.0189], ["Cl", "2a", 0, 0, 0.4835], ["Cl", "8c", 0.2447, 0.2447, 0.2514]], "relaxed_in": "r²SCAN+U (U = 1 eV on uranium)", "starting_structure": "a calculated one from the Alexandria database"}, "ground_state": {"method": "r²SCAN+U", "program": "dft", "energy_above_hull_meV_per_atom": 61, "magnetic_order": "antiferromagnetic"}, "notes_on_the_results": {"notes": ["Electrons: 6.26 mₑ in the ab plane and over 4200 along c, with a harmonic mean of 9.38. Their density-of-states mass, with all bands and valleys, is 13.6 mₑ. At the edge's own wavevector, the next band of its spin lies 0.14 eV higher. Among the states within 0.1 eV of the edge, that vertical distance falls to zero.", "Two bands of one spin meet at the valence top, to within 5 meV.", "The magnetic cell is twice as large as the crystal's primitive cell. That folds the bands, so the next band can be the same one, brought from another wavevector.", "The remaining notes are on the crystal's structure and ground state.", "The spins lie 7.5 Å or more apart and hardly couple, so they would be paramagnetic at all but the lowest temperatures."], "on_the_method": {"known_error": "We have no test on magnets or on bands as narrow as its electrons' and holes', whose masses depend strongly on the functional and the U, and whose real carriers often hop as small polarons."}}, "run_times": {"this_property": ["r²SCAN+U single point with band energies, 5 runs (18 atoms, 64 k-points, spin-polarised): from 27 s (bands at 18 k-points) to 8.4 min (bands at 320 k-points) on 16 vCPUs, summing to 17 min.", "BoltzTraP2, band interpolation and Boltzmann transport (18 atoms, 22 bands, 175 irreducible k-points): 5 s on 4 vCPUs (AMD EPYC).", "Together these used 4.5 vCPU-hours."]}}